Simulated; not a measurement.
{"formula": "CoNi2", "space_group": "Immm", "property": "orbital make-up of the electronic states", "method": {"name": "r²SCAN, with Löwdin's projections of the states", "program": "our DFT code", "known_error": "In our tests on 61 crystals, our DFT code and VASP agreed within 0.05 eV on a centre and 1 point on a share nine times in ten, but another choice of orbitals often changes a share by 10 to 60% of itself, and typically moves a centre by 0.1 eV, or by 0.3 for an early metal's d and 0.7 for a metal's p."}, "notes": ["Our DFT code projects the states on free atoms' orbitals, made orthogonal by Löwdin's method, and our own script averages over energy, so counts and shares are approximate.", "A shell's centre is the mean energy of the middle 80% of its filled states, over all its element's atoms, and its marks are the means around their 10% and 90% points. Its count includes its share of the bonds, so a formally empty shell has one too.", "Energies are from the Fermi level, and states are counted down to −12 eV. A shell may have gaps between its marks, so its centre is a mean and needn't be a level. Weight in a distant band can pull a mark far out, and the centre too.", "Densities of states are of both spins, and are converged to about 5%, except beside narrow peaks and in dips. Those at the Fermi level are averaged over about 0.1 eV, so beside a steep edge they take in its tail.", "The rest of the states lies in shells that aren't named, such as most elements' outer s, or in no orbital, as between the atoms. Most metals' empty p shells aren't projected on, so their neighbours' counts and shares take in part of that weight.", "The remaining notes are on the crystal's structure and ground state.", "r²SCAN puts the magnetic metals Cr, Fe and Co too low in energy beside many of their compounds, so one that has been made can seem unstable, most of all where that element is among its competing phases.", "r²SCAN can give a metal moments that are too large, or that the real one lacks, and can choose the wrong order."], "structure": {"cell": {"a": 2.444, "b": 3.525, "c": 7.354}, "sites": [["Co", "2a", 0, 0, 0], ["Ni", "4i", 0, 0, 0.334]], "relaxed_in": "r²SCAN", "starting_structure": "a calculated one from the Alexandria database"}, "values": {"filled_shells": {"Co 3d": {"electrons_per_atom": 7.7, "centre_eV": -3.03, "lower_mark_eV": -5.0, "upper_mark_eV": -0.9}, "Ni 3d": {"electrons_per_atom": 8.8, "centre_eV": -2.36, "lower_mark_eV": -4.4, "upper_mark_eV": -0.8}}, "states_at_the_fermi_level_per_eV_per_atom": 0.75, "mean_states_per_eV_per_atom_in_ranges_from_the_fermi_level": {"−1.5 to 0 eV": 1.59, "−0.3 to 0 eV": 0.88, "0 to 0.3 eV": 0.76, "0 to 1.5 eV": 0.87}, "shares_at_the_fermi_level_percent": {"Ni 3d": 52, "Co 3d": 36, "the rest": 12}, "states_at_the_fermi_level_per_eV_per_atom_of_its_element": {"Co 3d": 0.81, "Ni 3d": 0.58}}, "ground_state": {"method": "r²SCAN", "program": "our DFT code", "energy_above_hull_meV_per_atom": 6, "magnetic_order": "ferromagnetic"}, "notes_on_the_results": {"notes": ["Within 1.5 eV of the Fermi level the density of states, per eV and atom and averaged over about 0.1 eV, is highest (3.10) at −1.30 eV. Within 1.5 eV of the Fermi level it is lowest (0.32) at the upper end of that range."]}, "run_times": {"this_property": ["Our DFT code, r²SCAN single point with density of states (3 atoms, 15×15×15 k-mesh, 28×28×28 k-mesh for the density of states, spin-polarised): 45 s on 16 vCPUs (AMD EPYC)."]}}